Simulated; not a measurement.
{"formula": "NiSbO2", "space_group": "R-3m", "property": "Mössbauer parameters", "of": {"nucleus": "121Sb"}, "method": {"name": "r²SCAN", "program": "dft", "known_error": "In our tests its isomer shifts missed 16 measured ones by 0.5 mm/s on average, and its quadrupole couplings missed 83 measured ones of various elements, three of them Sb's, by 10% in the median."}, "notes": ["The parameters are for atoms at rest. Velocities are for the γ ray of 37.13 keV. They are calculated without the U, on the structure and in the magnetic order that r²SCAN+U gave. The coupling is eQVzz, for the ground level's tabulated quadrupole moment Q of −543 mb (Stone, IAEA, INDC(NDS)-0833, 2021).", "The hyperfine field rests on the calculated magnetic order, leaves out its orbital and dipolar parts, and isn't given as a value. At Sb in Pd₂MnSb it was 15% too large (Phys. Rev. C 13, OSTI 7362589).", "The isomer shift is against InSb, from the density at the nucleus by a straight line that is fitted to the measured shifts of 16 sites. In our tests that line put InSb itself at +0.47 mm/s, and not at zero. How well it ranks similar crystals hasn't been tested.", "Spin–orbit coupling is left out, which can move the gradients at and beside Sb. In our tests it moved some heavy elements' by next to nothing, and Bi's in Bi₂Se₃ by over half.", "The gradients are those of the magnetic state, whose order, uneven filling of the orbitals or slight distortion can give a site a gradient or an asymmetry that the structure's symmetry forbids.", "A range runs over a site's atoms, which the magnetic state makes differ.", "The remaining notes are on the crystal's structure and ground state.", "r²SCAN+U can choose the wrong magnetic order, or give one to a crystal that really has none."], "caution": "Some of these results are doubtful; see the notes after them.", "values": {"sites": {"Sb": {"isomer_shift_mm_per_s": -1.6, "quadrupole_coupling_mm_per_s": {"from": -1.29, "to": -1.19}, "Vzz_1e21_V_per_m2": {"from": 2.72, "to": 2.94}, "asymmetry": 0.0, "Vzz_axis": "along c (towards a neighbouring O)", "contact_hyperfine_field_T": null}}}, "structure": {"cell": {"a": 3.119, "c": 18.47}, "sites": [["Ni", "3a", 0, 0, 0], ["Sb", "3b", 0, 0, 0.5], ["O", "6c", 0, 0, 0.3894]], "relaxed_in": "r²SCAN+U (U = 2.4 eV on Ni)", "starting_structure": "a calculated one from the Alexandria database"}, "ground_state": {"method": "r²SCAN+U", "program": "dft", "energy_above_hull_meV_per_atom": 285, "magnetic_order": "antiferromagnetic", "kind_of_order_is_decided_in_this_method": false}, "notes_on_the_results": {"notes": ["At Sb, a coarser mesh of k-points changes the quadrupole coupling by 0.09 mm/s.", "At Sb the calculation gives a contact hyperfine field of size 0.0 to 58.2 T.", "By Löwdin's projections, Sb's valence shell holds 1.62 s and 2.50 p electrons, of which the p orbital along the axis of Vzz holds 0.60 electrons, and the two across it 0.95 each on average. These counts move charge from anions to cations, so they compare only between sites with like neighbours, and to about 0.03 electron. In our tests such counts followed large changes of a gradient, but not always those of about 10%. In a few test crystals an s electron was worth about −19 mm/s of shift, and a p electron +1.", "The remaining notes are on the crystal's structure and ground state.", "The lowest calculated mixture of competing phases rests on the fitted energy of Ni, with which that metal's compounds are usually off by 0.1 eV for each of its atoms, and seldom by over 0.3. Alloys and other metal-rich compounds of Ni are left out in r²SCAN+U, and one of them might lower the mixture.", "The magnetic order is undecided, since the lowest states are too close to rank with confidence.", "The electrons with a U may settle in several states, and this is the lowest that a search found in this cell.", "The crystal comes out as a metal with its U, which suits insulators: a U favours moments, and an order of charges or orbitals that would open a gap can be missed."]}, "run_times": {"this_property": ["r²SCAN single point (16 atoms, 60 k-points, spin-polarised): 59 s on 4 vCPUs (Intel Xeon).", "r²SCAN single point, 2 runs (16 atoms, 480 k-points, spin-polarised): 81 s to 2.6 min each on 16 vCPUs (Intel Xeon).", "r²SCAN single point with electric field gradients, 2 runs (16 atoms, spin-polarised): 89 s (960 k-points) and 1.8 min (480 k-points) on 16 vCPUs (Intel Xeon).", "Together these used 2.0 vCPU-hours."]}}